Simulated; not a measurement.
{"formula": "SnTeO4", "space_group": "Pnc2", "property": "electronic permittivity and Born charges", "method": {"name": "HSE06 perturbation theory, with the ions held, on the structure from r²SCAN", "program": "dft", "known_error": "In our tests of HSE06 on 19 crystals without moments, the electronic permittivity was typically 2% from the measured one, and at worst 35% too low."}, "notes": ["The indices and the reflectance, at normal incidence, hold well below the gap and above the vibrations, and the polarisability is by Clausius and Mossotti's relation. A single permittivity is a mean over directions, and the single index and the reflectance follow from the mean electronic permittivity. The principal indices are listed lowest first, and the birefringence is their spread.", "Tensors have x along a and y in the plane of a and b, and a Born tensor is that of the atom at its site's listed position, with a row for each direction of the field. An element's sites are numbered in the structure's order.", "The values leave out spin–orbit coupling.", "The remaining notes are on the crystal's structure and ground state.", "The gap in r²SCAN is typically 20 to 30% too narrow, by our tests."], "caution": "Some of these results are doubtful; see the notes after them.", "values": {"electronic_permittivity": 4.91, "refractive_index": 2.22, "principal_refractive_indices": [2.102, 2.265, 2.278], "birefringence": 0.176, "reflectance_below_the_gap": 0.143, "electronic_polarisability_Å3_per_formula_unit": 10.8, "electronic_permittivity_tensor": [[5.19, 0, 0], [0, 5.13, 0], [0, 0, 4.42]], "born_charges_e": [{"site": "Sn", "mean": 4.52, "tensor": [[5.09, 0.92, 0], [0.69, 4.15, 0], [0, 0, 4.32]]}, {"site": "Te", "mean": 5.44, "tensor": [[5.57, -0.29, 0], [-0.05, 5.83, 0], [0, 0, 4.9]]}, {"site": "O1", "mean": -2.53, "tensor": [[-3.02, 1.09, -0.23], [1.32, -2.55, -0.43], [0.1, -0.75, -2.03]]}, {"site": "O2", "mean": -2.45, "tensor": [[-2.31, -0.18, -0.61], [-0.15, -2.44, 1.5], [-0.39, 0.99, -2.58]]}]}, "structure": {"cell": {"a": 5.33, "b": 5.251, "c": 5.706}, "sites": [["Sn", "2a", 0, 0, 0], ["Te", "2b", 0.5, 0, 0.3331], ["O", "4c", 0.165, 0.2403, 0.2724], ["O", "4c", 0.3206, 0.6827, 0.5883]], "relaxed_in": "r²SCAN", "starting_structure": "a calculated one from the Alexandria database"}, "ground_state": {"method": "r²SCAN", "program": "dft", "energy_above_hull_meV_per_atom": 119, "magnetic_order": "none"}, "notes_on_the_results": {"notes": ["The structure's stability wasn't tested in HSE06. In r²SCAN a vibration at Γ is imaginary, at 99i cm⁻¹."]}, "run_times": {"this_property": ["HSE06 single point (12 atoms, 36 k-points): 21 s on 16 vCPUs (Intel Xeon).", "HSE06 DFPT permittivity and Born charges with their ground state (12 atoms, 36 k-points, further k-points of its own for the field's response): 83 s on 16 vCPUs (Intel Xeon).", "Together these used 28 vCPU-minutes."]}}